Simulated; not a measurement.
{"formula": "La3Ga5SnO14", "space_group": "P321", "property": "vacancy", "of": {"defect": "Ga vacancy", "site": ["Ga", "2d", "1/3", "2/3", 0.4697], "charge": 0}, "method": {"name": "r²SCAN supercell, relaxed in a fixed cell", "program": "dft", "known_error": "In 25 pure metals the vacancy's energy was 0.3 eV from the measured one on average and up to 1.1 eV off, and five vacancies other than O's in compounds with a gap were 0.2 to 1.1 eV too low; no alloy or metallic compound was checked, and of magnetic compounds only two oxides, whose O vacancies were 0.3 and 0.9 eV too high."}, "notes": ["It is in a supercell of 138 atoms that repeats every 10.3 Å.", "In the compound the chemical potential of Ga is at most its element's, and wherever it is lower, the vacancy costs less by as much.", "Only the neutral defect was calculated, though in a crystal with a gap a charged one may cost less.", "An element's sites are numbered in the order in which the structure lists them.", "The values leave out spin–orbit coupling.", "The remaining notes are on the crystal's structure and ground state.", "The gap in r²SCAN is typically 20 to 30% too narrow, by our tests."], "values": {"formation_energy_with_its_atom_put_in_its_element_eV": 7.94, "the_same_with_no_atom_moved_eV": 9.76, "element_as": "α-Ga (space group Cmce)", "change_of_net_moment_muB": 1.0}, "structure": {"cell": {"a": 8.281, "c": 5.167}, "sites": [["La", "3e", 0.4279, 0, 0], ["Ga", "2d", "1/3", "2/3", 0.4697], ["Ga", "3f", 0.7558, 0, 0.5], ["Sn", "1a", 0, 0, 0], ["O", "2d", "1/3", "2/3", 0.8191], ["O", "6g", 0.0828, 0.2266, 0.7585], ["O", "6g", 0.147, 0.6886, 0.3049]], "relaxed_in": "r²SCAN", "starting_structure": "a measured one from the Crystallography Open Database"}, "ground_state": {"method": "r²SCAN", "program": "dft", "energy_above_hull_meV_per_atom": 0, "magnetic_order": "none"}, "notes_on_the_results": {"notes": ["Of the sites that DFT relaxed, the cheapest is Ga1.", "Relaxing moves the nearest atoms: 4 O by between 0.65 Å inwards and 0.26 Å outwards. That counts only the distance from the site, and the whole move is up to 2.11 Å. The distances that shorten by 0.4 Å or more, to under 3.6 Å, are 2 La–O from 2.92 to 2.39 Å, 1 La–O from 4.35 to 2.54 Å, 1 O–O from 3.12 to 1.34 Å, 1 Ga–O from 2.75 to 1.98 Å, 1 La–O from 3.82 to 3.29 Å, 2 La–O from 4.05 to 3.44 Å and 7 more, which may include new bonds.", "The crystal's gap in r²SCAN is 4.12 eV, and the vacancy leaves 3.0 electrons in it, about 0.5 eV above the valence band, and 1.0 electrons in it, about 1.1 eV above the valence band, and 1.0 empty states in it, about 2.5 eV above the valence band. Further filled levels lie up to about 0.2 eV above the valence band.", "A learned potential (PET-OMat) gave DFT its first guess. It also pushed the atoms around this vacancy to look for other minima, and the lowest that it reached in that way led DFT to a higher form. Four further starting structures for DFT, on one of the sites, had a new bond between two of the vacancy's anions, or one anion moved into the empty site. One of the second kind gave the lowest form. Such a starting structure might lower another site too. Also relaxed: Ga1 from a pushed guess, 0.11 eV higher (its largest move is O's 1.19 Å, its shortest new contact is O–O at 1.32 Å and its highest filled level lies about 0.9 eV above the valence band); Ga1 from a starting structure with bonded anions, 0.45 eV higher (its largest move is O's 1.51 Å, its shortest new contact is O–O at 1.32 Å and its highest filled level lies about 0.7 eV above the valence band); Ga1 from its first guess, 1.12 eV higher (its largest move is O's 0.31 Å and its shortest new contact is La–O at 2.52 Å). A further site was relaxed only with that potential, which can't rule out Ga2."]}, "run_times": {"this_property": ["The learned potential PET-OMat, relaxations of a supercell with a vacancy (137 atoms, 2 defect positions): 3.5 min on 16 vCPUs (AMD EPYC).", "r²SCAN relaxation in a fixed cell, 15 runs (2×2×2 k-mesh): from 75 s (137 atoms, 8 steps) to 6.4 min (137 atoms, spin-polarised, 10 steps) on 16 vCPUs (AMD EPYC), summing to 55 min.", "r²SCAN single point, 19 runs: from 61 s (137 atoms, 2×2×2 k-mesh, spin-polarised) to 4.1 min (137 atoms, 12 k-points, spin-polarised) on 16 vCPUs (AMD EPYC), summing to 47 min.", "r²SCAN single point, 2 runs (23 atoms): 21 s (48 k-points) and 26 s (72 k-points) on 4 vCPUs (AMD EPYC).", "Together these used 28 vCPU-hours.", "Its runs, timed or not, include those on the perfect crystal, but not any shared ones behind its element's energy."]}}